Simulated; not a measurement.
{"formula": "Au2AgIn", "space_group": "I4/mmm", "property": "plasma frequency and Fermi velocity", "method": {"name": "r²SCAN", "program": "The DFT code and BoltzTraP2 26.3.1", "known_error": "In our tests on 28 metals, its plasma frequencies missed the measured ones by 13% in the median and were mostly too high, most of all in the magnets Fe and FeSn, at 1.7 and 2.6 times the measured."}, "notes": ["BoltzTraP2 interpolated the bands from 288 irreducible k-points. The sums over the Fermi surface are at 300 K, without spin–orbit coupling. The plasma frequency is Drude's, unscreened. All electrons are taken to have one mean free path λ, which isn't calculated. Correlations that make electrons heavier are left out."], "values": {"plasma_frequency_eV": 8.73, "rms_fermi_velocity_1e5_m_per_s": 14.2, "resistivity_times_mean_free_path_1e-16_ohm_m2": 9.2, "lowest_plasma_frequency_eV": 8.58, "highest_plasma_frequency_eV": 9.03, "resistivity_times_mean_free_path_along_best_axis_1e-16_ohm_m2": 8.63, "resistivity_times_mean_free_path_along_worst_axis_1e-16_ohm_m2": 9.52}, "structure": {"cell": {"a": 4.417, "c": 7.552}, "sites": [["Au", "4d", 0, 0.5, 0.25], ["Ag", "2a", 0, 0, 0], ["In", "2b", 0, 0, 0.5]], "relaxed_in": "r²SCAN", "starting_structure": "a calculated one from the Alexandria database"}, "ground_state": {"method": "r²SCAN", "program": "dft", "energy_above_hull_meV_per_atom": 33, "magnetic_order": "none"}, "notes_on_the_results": {"notes": ["The plasma frequency is 8.58 eV in the ab plane and 9.03 along c, with a root mean square of 8.73. On their own k-mesh, these sums have 0.27 states per eV and atom at the Fermi level.", "The resistivity times λ is 9.52 × 10⁻¹⁶ Ω m² in the ab plane and 8.63 along c, with a harmonic mean of 9.20.", "The remaining notes are on the crystal's structure and ground state.", "Another structure of this formula, one from Alexandria in space group Pmmn, lies 9 meV per atom below the crystal."]}, "run_times": {"this_property": ["r²SCAN single point with band energies, 3 runs (4 atoms, 600 k-points): from 12 s (bands at 100 k-points) to 34 s (bands at 288 k-points) on 4 vCPUs (Intel Xeon), summing to 69 s.", "BoltzTraP2, band interpolation and Boltzmann transport, 2 runs (4 atoms, 4 bands): 12 s (100 irreducible k-points) and 14 s (288 irreducible k-points) on 4 vCPUs (AMD EPYC).", "Together these used 6.3 vCPU-minutes."]}}